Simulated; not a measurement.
{"material": "amorphous Mg₀.₈Ga₀.₂O₁.₁ on Si", "family": "amorphous insulators on silicon, germanium and other cubic channels", "design": {"channel": "Si", "host": "Mg", "guest": "Ga", "share": 0.2, "nitrogen": 0}, "what": "one periodic stack of amorphous Mg₀.₈Ga₀.₂O₁.₁ and Si(001), with two interfaces", "formula": "Ga14Mg56O93Si88", "method": "A stack is periodic, with two abrupt interfaces on Si(001), and has no native oxide, interlayer, hydrogen or fixed charge. The insulator has just enough extra anions to take the electrons of the faces' cut bonds. The insulator was melted and quenched between the faces by the learned potential PET-MAD, with every mass set to 25 u, under restraints that keep the channel whole, its back bonds free of anions, the anions apart and the film unpolarised. Then r²SCAN relaxed it for up to about eight steps at one k-point, with the channel's inner planes held, and lined up the two sides by the potentials at their atoms. The insulator's edges are medians over 6 cells of the glass alone, which PET-MAD quenched and r²SCAN relaxed. They are from PBE0 with 1/ε∞ of exact exchange, in one snapshot of PET-MAD's zero-point and 300 K vibrations. The channel's edges are HSE06's at r²SCAN's lattice, with the valence edge raised as spin–orbit coupling raises r²SCAN's. The code is our DFT code, but for the channel's lattice and spin–orbit shift and the glass's ε∞, which are VASP's.", "check_against_measurements": {"summary": "This method failed its check, against internal photoemission from one group on 12 channels and photoemission from seven groups on silicon. Between channels, a change in the insulator's conduction edge over the channel's valence edge was 0.68 eV off (root mean square), where 0.5 was allowed and predicting no change gives 0.70. A change of insulator was 0.69 eV off for electrons, against 0.64, and 0.87 for holes, against 0.92. Without silica, both were about twice as far off as predicting no change. Against internal photoemission, the conduction edges of insulators other than silica lay 0.5 eV too low on silicon, on average, and 0.5 eV too high on germanium. Barriers for holes were 0.7 eV too high on average, and Al₂O₃'s and HfO₂'s on silicon 0.9 to 2.3 eV too high. Nine of the alloy channels weren't compared, SiGe among them. The channel's gap, which the barrier for electrons subtracts, is unchecked, as are the density, the permittivity and the bonds.", "properties": {}}, "caveats": ["The potential feels no long-range field, and it sets where the ions near the interface end up, and so the interface's dipole. Melting eight pairs again in r²SCAN moved their mean barriers by up to 0.7 eV, and the standard errors leave that out.", "A stack has a gap if r²SCAN gives it over 0.3 eV at its one k-point. The others are averaged in, and the mean is unsound if they are the majority.", "By our own rule, a cell is partly crystallised if its cations' strongest Bragg peak is over half a perfect crystal's. Glassy ones have 0.15 to 0.4 of it, and some lie between.", "The hybrid's gaps of these glasses can miss those of real films by about 2 eV either way. Silica's is 9.9 eV against a measured 8.9 (Afanas'ev and Stesmans, 2000)."], "against_photoemission": "This very pair wasn't compared. In the check's MgO on Si, the insulator's conduction edge over the channel's valence edge is 0.80 eV below one group's measured value, and the barrier for holes is 0.31 eV above what follows from that group's gap of the insulator. This design may miss by another amount.", "this_stack": {"electron_barrier_ev": -0.206, "hole_barrier_ev": 4.427, "r2scan_gap_at_one_k_point_ev": 0.26}, "mean_of_all_stacks": {"electron_barrier_ev": 0.791, "hole_barrier_ev": 3.429, "percent_with_a_gap": 90.0}, "partly_crystallised": false, "strongest_bragg_peak_of_the_cations": 0.169, "mean_atom_of_the_channel_faces": {"bonds_to_insulator_anions": 2.125, "bonds_to_insulator_cations": 0.312, "bonds_along_the_face": 0.0, "share_with_under_four_bonds": 0.0}, "largest_force_left_ev_angstrom": 0.031, "quench_ps": 13.8, "structure_from_learned_potential": {"lattice_angstrom": [[10.88, 0.0, 0.0], [0.0, 10.88, 0.0], [0.0, 0.0, 32.275]], "sites_fractional": [["Si", 0.0264, 0.0218, 0.4204], ["Si", 0.2345, 0.2315, 0.4208], ["Si", 0.9754, 0.5106, 0.4228], ["Si", 0.2843, 0.791, 0.4274], ["Si", 0.4895, 0.9965, 0.4148], ["Si", 0.7749, 0.2983, 0.4297], ["Si", 0.5036, 0.5279, 0.4332], ["Si", 0.7144, 0.7459, 0.42], ["Si", 0.1254, 0.3889, 0.3835], ["Si", 0.3736, 0.1335, 0.376], ["Si", 0.134, 0.8778, 0.3808], ["Si", 0.3752, 0.6294, 0.3835], ["Si", 0.629, 0.3928, 0.3825], ["Si", 0.8704, 0.1346, 0.3855], ["Si", 0.6189, 0.8787, 0.3742], ["Si", 0.8645, 0.6379, 0.3792], ["Si", 0.9993, 0.2553, 0.3403], ["Si", 0.2516, 0.0019, 0.3359], ["Si", 0.004, 0.7539, 0.3388], ["Si", 0.2518, 0.505, 0.3393], ["Si", 0.5091, 0.2592, 0.3387], ["Si", 0.7547, 0.0072, 0.3384], ["Si", 0.4958, 0.7455, 0.3364], ["Si", 0.7515, 0.503, 0.3364], ["Si", 0.125, 0.125, 0.295], ["Si", 0.375, 0.375, 0.295], ["Si", 0.125, 0.625, 0.295], ["Si", 0.375, 0.875, 0.295], ["Si", 0.625, 0.125, 0.295], ["Si", 0.875, 0.375, 0.295], ["Si", 0.625, 0.625, 0.295], ["Si", 0.875, 0.875, 0.295], ["Si", 0.0, 0.0, 0.2528], ["Si", 0.25, 0.25, 0.2528], ["Si", 0.0, 0.5, 0.2528], ["Si", 0.25, 0.75, 0.2528], ["Si", 0.5, 0.0, 0.2528], ["Si", 0.75, 0.25, 0.2528], ["Si", 0.5, 0.5, 0.2528], ["Si", 0.75, 0.75, 0.2528], ["Si", 0.125, 0.375, 0.2107], ["Si", 0.375, 0.125, 0.2107], ["Si", 0.125, 0.875, 0.2107], ["Si", 0.375, 0.625, 0.2107], ["Si", 0.625, 0.375, 0.2107], ["Si", 0.875, 0.125, 0.2107], ["Si", 0.625, 0.875, 0.2107], ["Si", 0.875, 0.625, 0.2107], ["Si", 0.0, 0.25, 0.1685], ["Si", 0.25, 0.0, 0.1685], ["Si", 0.0, 0.75, 0.1685], ["Si", 0.25, 0.5, 0.1685], ["Si", 0.5, 0.25, 0.1685], ["Si", 0.75, 0.0, 0.1685], ["Si", 0.5, 0.75, 0.1685], ["Si", 0.75, 0.5, 0.1685], ["Si", 0.125, 0.125, 0.1264], ["Si", 0.375, 0.375, 0.1264], ["Si", 0.125, 0.625, 0.1264], ["Si", 0.375, 0.875, 0.1264], ["Si", 0.625, 0.125, 0.1264], ["Si", 0.875, 0.375, 0.1264], ["Si", 0.625, 0.625, 0.1264], ["Si", 0.875, 0.875, 0.1264], ["Si", 0.003, 0.9972, 0.0837], ["Si", 0.2431, 0.2529, 0.0846], ["Si", 0.9999, 0.4939, 0.0804], ["Si", 0.2569, 0.7404, 0.0852], ["Si", 0.5051, 0.995, 0.0835], ["Si", 0.7557, 0.2431, 0.0828], ["Si", 0.5063, 0.4925, 0.086], ["Si", 0.7508, 0.7491, 0.0827], ["Si", 0.1163, 0.3583, 0.0348], ["Si", 0.3728, 0.1255, 0.0472], ["Si", 0.14, 0.8686, 0.0442], ["Si", 0.3745, 0.6043, 0.0443], ["Si", 0.6358, 0.3787, 0.0421], ["Si", 0.881, 0.1193, 0.0398], ["Si", 0.625, 0.8692, 0.0376], ["Si", 0.8745, 0.6223, 0.0388], ["Si", 0.0618, 0.2117, 0.9772], ["Si", 0.2424, 0.0148, 0.0022], ["Si", 0.0022, 0.7622, 0.0028], ["Si", 0.2734, 0.4625, 0.998], ["Si", 0.4891, 0.2629, 0.0085], ["Si", 0.7847, 0.9671, 0.9968], ["Si", 0.5034, 0.7164, 0.0021], ["Si", 0.7234, 0.5257, 0.9952], ["Ga", 0.7704, 0.4011, 0.6161], ["O", 0.7722, 0.9788, 0.847], ["Mg", 0.7093, 0.6833, 0.5713], ["Mg", 0.3627, 0.6354, 0.7179], ["O", 0.6877, 0.3058, 0.5768], ["Ga", 0.5199, 0.7839, 0.8001], ["Mg", 0.6834, 0.6471, 0.6551], ["O", 0.2377, 0.0593, 0.6461], ["Mg", 0.0253, 0.3763, 0.4963], ["O", 0.4869, 0.8327, 0.527], ["O", 0.6146, 0.6266, 0.9844], ["Mg", 0.9576, 0.8332, 0.924], ["O", 0.4807, 0.1521, 0.7283], ["O", 0.702, 0.5932, 0.52], ["Ga", 0.4431, 0.307, 0.7489], ["O", 0.0883, 0.4524, 0.7947], ["Mg", 0.0842, 0.3713, 0.7376], ["Mg", 0.499, 0.103, 0.6619], ["O", 0.845, 0.0276, 0.5307], ["O", 0.0736, 0.9812, 0.5631], ["O", 0.4202, 0.4457, 0.7163], ["Mg", 0.9541, 0.6445, 0.5967], ["O", 0.4383, 0.2641, 0.6363], ["O", 0.8487, 0.2525, 0.7213], ["Mg", 0.7084, 0.9946, 0.4858], ["O", 0.1898, 0.4467, 0.5117], ["O", 0.6755, 0.1294, 0.6742], ["Mg", 0.8534, 0.5669, 0.9026], ["O", 0.9722, 0.4346, 0.9023], ["O", 0.7273, 0.0938, 0.7693], ["Ga", 0.7291, 0.1428, 0.8356], ["O", 0.9211, 0.4186, 0.5441], ["Mg", 0.12, 0.8218, 0.752], ["Ga", 0.6791, 0.1988, 0.726], ["O", 0.1709, 0.2396, 0.9411], ["Mg", 0.8653, 0.0742, 0.9094], ["Mg", 0.8383, 0.3289, 0.9248], ["O", 0.0672, 0.2094, 0.5214], ["O", 0.6159, 0.3429, 0.7529], ["O", 0.8335, 0.7475, 0.8899], ["O", 0.007, 0.9783, 0.8912], ["O", 0.9854, 0.493, 0.7051], ["Mg", 0.1343, 0.1218, 0.8866], ["Mg", 0.852, 0.1431, 0.6603], ["Ga", 0.2206, 0.3751, 0.8219], ["Mg", 0.8175, 0.4274, 0.7107], ["Ga", 0.9113, 0.1656, 0.7693], ["O", 0.5275, 0.1911, 0.9665], ["Mg", 0.3637, 0.4182, 0.4908], ["O", 0.5977, 0.0919, 0.5254], ["O", 0.6839, 0.4408, 0.6664], ["O", 0.2364, 0.7589, 0.4741], ["Mg", 0.1811, 0.7324, 0.6139], ["O", 0.3265, 0.0699, 0.5524], ["Ga", 0.2265, 0.9979, 0.592], ["Mg", 0.532, 0.0385, 0.7738], ["Mg", 0.6122, 0.1059, 0.9246], ["O", 0.9992, 0.8113, 0.6246], ["Mg", 0.1036, 0.6326, 0.6904], ["O", 0.4789, 0.9211, 0.675], ["O", 0.5771, 0.0667, 0.4478], ["O", 0.9413, 0.1993, 0.9474], ["O", 0.2003, 0.6539, 0.7437], ["Mg", 0.4651, 0.5673, 0.8356], ["O", 0.2325, 0.0368, 0.8435], ["Mg", 0.2588, 0.245, 0.6395], ["O", 0.4089, 0.9055, 0.8139], ["O", 0.4336, 0.5836, 0.4771], ["Mg", 0.1161, 0.1139, 0.7023], ["Ga", 0.9216, 0.9102, 0.5799], ["Mg", 0.5409, 0.2251, 0.4827], ["O", 0.2861, 0.7979, 0.8931], ["Mg", 0.6649, 0.928, 0.6326], ["Mg", 0.7475, 0.4107, 0.524], ["O", 0.5663, 0.4231, 0.8367], ["O", 0.9659, 0.0098, 0.7893], ["O", 0.771, 0.4765, 0.9505], ["O", 0.1064, 0.0781, 0.9941], ["Mg", 0.9622, 0.8896, 0.836], ["Ga", 0.2559, 0.8663, 0.8434], ["O", 0.5303, 0.9651, 0.8978], ["O", 0.9933, 0.586, 0.468], ["O", 0.795, 0.5717, 0.6114], ["Mg", 0.4229, 0.0489, 0.8564], ["Mg", 0.2414, 0.69, 0.94], ["O", 0.2031, 0.9753, 0.7355], ["O", 0.0675, 0.7289, 0.9577], ["Ga", 0.4766, 0.288, 0.8432], ["O", 0.464, 0.6388, 0.7773], ["O", 0.5985, 0.7197, 0.846], ["Mg", 0.4011, 0.8891, 0.9288], ["O", 0.9643, 0.0286, 0.6862], ["Mg", 0.7885, 0.9279, 0.7824], ["Mg", 0.7751, 0.6757, 0.8336], ["Mg", 0.1793, 0.6138, 0.8018], ["Mg", 0.9994, 0.2835, 0.5745], ["O", 0.2323, 0.5125, 0.9519], ["O", 0.2805, 0.7377, 0.6685], ["O", 0.8965, 0.8637, 0.984], ["O", 0.4294, 0.3022, 0.5312], ["O", 0.9949, 0.9661, 0.4662], ["O", 0.5403, 0.66, 0.6941], ["Mg", 0.3525, 0.2027, 0.9434], ["O", 0.1549, 0.291, 0.6863], ["Mg", 0.5661, 0.6955, 0.4947], ["O", 0.3092, 0.8479, 0.5928], ["Mg", 0.7252, 0.1113, 0.569], ["Ga", 0.924, 0.8697, 0.6745], ["O", 0.5008, 0.3843, 0.4491], ["Mg", 0.1514, 0.6175, 0.4962], ["O", 0.8221, 0.5111, 0.8436], ["Mg", 0.5801, 0.5391, 0.7398], ["O", 0.621, 0.6346, 0.4369], ["Mg", 0.3103, 0.7829, 0.5323], ["O", 0.1242, 0.1322, 0.4302], ["O", 0.7224, 0.2815, 0.4773], ["O", 0.1584, 0.3288, 0.5982], ["Mg", 0.1412, 0.3991, 0.9121], ["Mg", 0.2963, 0.9223, 0.6862], ["O", 0.9019, 0.3856, 0.4425], ["Ga", 0.484, 0.988, 0.5505], ["O", 0.6145, 0.8769, 0.7648], ["O", 0.3929, 0.8953, 0.4359], ["Mg", 0.0538, 0.4001, 0.6509], ["O", 0.7457, 0.9993, 0.9485], ["O", 0.0773, 0.2049, 0.7601], ["Mg", 0.2594, 0.2241, 0.5252], ["O", 0.1288, 0.2898, 0.8594], ["O", 0.7555, 0.5428, 0.7542], ["O", 0.7451, 0.8104, 0.4661], ["O", 0.5546, 0.0477, 0.6013], ["O", 0.179, 0.6664, 0.555], ["Mg", 0.1746, 0.4909, 0.5721], ["O", 0.0953, 0.5689, 0.6283], ["O", 0.3546, 0.2919, 0.7982], ["Mg", 0.7233, 0.4161, 0.8035], ["Mg", 0.6743, 0.8594, 0.8828], ["Mg", 0.9646, 0.3924, 0.8411], ["O", 0.7403, 0.1993, 0.8923], ["O", 0.8683, 0.7714, 0.7952], ["O", 0.8725, 0.7605, 0.5548], ["O", 0.4072, 0.752, 0.9653], ["O", 0.3775, 0.3529, 0.9868], ["O", 0.8178, 0.0097, 0.612], ["O", 0.1301, 0.7934, 0.8148], ["O", 0.9054, 0.3012, 0.6293], ["Mg", 0.5975, 0.827, 0.7082], ["Ga", 0.0051, 0.0557, 0.5135], ["Mg", 0.5113, 0.3947, 0.6667], ["O", 0.5556, 0.1423, 0.8247], ["Mg", 0.8902, 0.6581, 0.7486], ["Mg", 0.4373, 0.7829, 0.6344], ["O", 0.2912, 0.2595, 0.4656], ["O", 0.3102, 0.0183, 0.9566], ["O", 0.6045, 0.7586, 0.6124], ["O", 0.4039, 0.2109, 0.8863], ["Mg", 0.5089, 0.2385, 0.5793], ["O", 0.9931, 0.7632, 0.713], ["Mg", 0.8512, 0.6866, 0.4981], ["O", 0.8422, 0.2638, 0.8141], ["O", 0.7563, 0.8203, 0.6778], ["O", 0.2896, 0.5216, 0.8414], ["Mg", 0.1498, 0.0638, 0.7877]]}, "structure_after_r2scan": {"lattice_angstrom": [[10.88, 0.0, 0.0], [0.0, 10.88, 0.0], [0.0, 0.0, 32.275]], "sites_fractional": [["Si", 0.0222, 0.0265, 0.4198], ["Si", 0.2341, 0.2304, 0.4218], ["Si", 0.9696, 0.5092, 0.4217], ["Si", 0.2781, 0.7928, 0.4257], ["Si", 0.4841, 0.9961, 0.4136], ["Si", 0.7681, 0.2965, 0.4285], ["Si", 0.5007, 0.5258, 0.4308], ["Si", 0.7091, 0.7485, 0.4191], ["Si", 0.125, 0.3898, 0.3846], ["Si", 0.3707, 0.1362, 0.3755], ["Si", 0.1293, 0.8821, 0.3805], ["Si", 0.3689, 0.6307, 0.3841], ["Si", 0.6253, 0.3977, 0.3824], ["Si", 0.8665, 0.1364, 0.3853], ["Si", 0.6159, 0.881, 0.3731], ["Si", 0.8614, 0.6395, 0.3789], ["Si", 0.9992, 0.2555, 0.3404], ["Si", 0.2509, 0.0023, 0.3357], ["Si", 0.0032, 0.7542, 0.3385], ["Si", 0.2508, 0.5049, 0.339], ["Si", 0.5095, 0.2601, 0.3384], ["Si", 0.7545, 0.0071, 0.3377], ["Si", 0.4935, 0.7437, 0.3364], ["Si", 0.7506, 0.5016, 0.336], ["Si", 0.125, 0.125, 0.295], ["Si", 0.375, 0.375, 0.295], ["Si", 0.125, 0.625, 0.295], ["Si", 0.375, 0.875, 0.295], ["Si", 0.625, 0.125, 0.295], ["Si", 0.875, 0.375, 0.295], ["Si", 0.625, 0.625, 0.295], ["Si", 0.875, 0.875, 0.295], ["Si", 0.0, 0.0, 0.2528], ["Si", 0.25, 0.25, 0.2528], ["Si", 0.0, 0.5, 0.2528], ["Si", 0.25, 0.75, 0.2528], ["Si", 0.5, 0.0, 0.2528], ["Si", 0.75, 0.25, 0.2528], ["Si", 0.5, 0.5, 0.2528], ["Si", 0.75, 0.75, 0.2528], ["Si", 0.125, 0.375, 0.2107], ["Si", 0.375, 0.125, 0.2107], ["Si", 0.125, 0.875, 0.2107], ["Si", 0.375, 0.625, 0.2107], ["Si", 0.625, 0.375, 0.2107], ["Si", 0.875, 0.125, 0.2107], ["Si", 0.625, 0.875, 0.2107], ["Si", 0.875, 0.625, 0.2107], ["Si", 0.0, 0.25, 0.1685], ["Si", 0.25, 0.0, 0.1685], ["Si", 0.0, 0.75, 0.1685], ["Si", 0.25, 0.5, 0.1685], ["Si", 0.5, 0.25, 0.1685], ["Si", 0.75, 0.0, 0.1685], ["Si", 0.5, 0.75, 0.1685], ["Si", 0.75, 0.5, 0.1685], ["Si", 0.125, 0.125, 0.1264], ["Si", 0.375, 0.375, 0.1264], ["Si", 0.125, 0.625, 0.1264], ["Si", 0.375, 0.875, 0.1264], ["Si", 0.625, 0.125, 0.1264], ["Si", 0.875, 0.375, 0.1264], ["Si", 0.625, 0.625, 0.1264], ["Si", 0.875, 0.875, 0.1264], ["Si", 0.0025, 0.9986, 0.0835], ["Si", 0.2443, 0.2525, 0.0846], ["Si", 0.0004, 0.4931, 0.0805], ["Si", 0.2566, 0.7408, 0.0854], ["Si", 0.504, 0.996, 0.0834], ["Si", 0.7574, 0.242, 0.0826], ["Si", 0.5062, 0.4926, 0.0858], ["Si", 0.7506, 0.7489, 0.0827], ["Si", 0.1203, 0.3612, 0.0351], ["Si", 0.3728, 0.1263, 0.0462], ["Si", 0.1408, 0.8697, 0.0442], ["Si", 0.3741, 0.6063, 0.0445], ["Si", 0.6376, 0.3789, 0.042], ["Si", 0.887, 0.1252, 0.0377], ["Si", 0.6234, 0.8699, 0.0377], ["Si", 0.8751, 0.622, 0.0387], ["Si", 0.0546, 0.2116, 0.9819], ["Si", 0.2413, 0.0156, 0.0009], ["Si", 0.002, 0.7634, 0.003], ["Si", 0.2749, 0.4651, 0.9985], ["Si", 0.4895, 0.266, 0.008], ["Si", 0.7846, 0.9678, 0.9988], ["Si", 0.503, 0.7175, 0.0028], ["Si", 0.722, 0.5285, 0.9952], ["Ga", 0.7604, 0.4015, 0.6155], ["O", 0.7649, 0.974, 0.8429], ["Mg", 0.6982, 0.6826, 0.5699], ["Mg", 0.3562, 0.6348, 0.7189], ["O", 0.6785, 0.3063, 0.5765], ["Ga", 0.5155, 0.7858, 0.7999], ["Mg", 0.6727, 0.6466, 0.6545], ["O", 0.2263, 0.0586, 0.6453], ["Mg", 0.0127, 0.3802, 0.4955], ["O", 0.4806, 0.8362, 0.5266], ["O", 0.6134, 0.6287, 0.984], ["Mg", 0.9563, 0.8383, 0.9245], ["O", 0.4737, 0.1528, 0.7285], ["O", 0.6927, 0.5933, 0.5186], ["Ga", 0.4375, 0.3071, 0.7497], ["O", 0.087, 0.4533, 0.7945], ["Mg", 0.0797, 0.3732, 0.7374], ["Mg", 0.4921, 0.1032, 0.6616], ["O", 0.8347, 0.0288, 0.5305], ["O", 0.0643, 0.9829, 0.562], ["O", 0.4122, 0.445, 0.7168], ["Mg", 0.9415, 0.6445, 0.5964], ["O", 0.4288, 0.264, 0.6365], ["O", 0.8435, 0.2549, 0.721], ["Mg", 0.7013, 0.9997, 0.4848], ["O", 0.1816, 0.4407, 0.5105], ["O", 0.6667, 0.1364, 0.6734], ["Mg", 0.8515, 0.5726, 0.9016], ["O", 0.9687, 0.4402, 0.9014], ["O", 0.7234, 0.0922, 0.7671], ["Ga", 0.7275, 0.1407, 0.8367], ["O", 0.9102, 0.4216, 0.544], ["Mg", 0.1034, 0.8277, 0.7533], ["Ga", 0.6741, 0.2009, 0.7257], ["O", 0.1678, 0.2401, 0.9437], ["Mg", 0.869, 0.0832, 0.9148], ["Mg", 0.8345, 0.3354, 0.9246], ["O", 0.0547, 0.2126, 0.521], ["O", 0.6097, 0.3435, 0.7531], ["O", 0.8375, 0.7533, 0.8872], ["O", 0.0008, 0.9849, 0.8914], ["O", 0.9797, 0.4971, 0.7049], ["Mg", 0.1346, 0.1253, 0.889], ["Mg", 0.8426, 0.144, 0.6595], ["Ga", 0.2178, 0.3786, 0.8237], ["Mg", 0.8112, 0.428, 0.7096], ["Ga", 0.9053, 0.1649, 0.7687], ["O", 0.5268, 0.1947, 0.9656], ["Mg", 0.3608, 0.4231, 0.491], ["O", 0.5852, 0.0978, 0.5253], ["O", 0.6747, 0.4411, 0.6661], ["O", 0.2271, 0.7619, 0.4725], ["Mg", 0.1716, 0.7327, 0.6111], ["O", 0.3185, 0.078, 0.5531], ["Ga", 0.2167, 0.9998, 0.5907], ["Mg", 0.5322, 0.0408, 0.7737], ["Mg", 0.6133, 0.1033, 0.9262], ["O", 0.9903, 0.8118, 0.623], ["Mg", 0.1007, 0.6386, 0.689], ["O", 0.4689, 0.9214, 0.6744], ["O", 0.5698, 0.0662, 0.4473], ["O", 0.9402, 0.2127, 0.9482], ["O", 0.1924, 0.6589, 0.7432], ["Mg", 0.4634, 0.5703, 0.8366], ["O", 0.2279, 0.039, 0.844], ["Mg", 0.2495, 0.244, 0.6388], ["O", 0.4052, 0.9073, 0.814], ["O", 0.424, 0.5885, 0.4755], ["Mg", 0.1064, 0.1149, 0.7023], ["Ga", 0.9117, 0.9115, 0.5784], ["Mg", 0.528, 0.2255, 0.4807], ["O", 0.2859, 0.7986, 0.893], ["Mg", 0.6556, 0.9243, 0.6311], ["Mg", 0.7362, 0.4102, 0.5225], ["O", 0.5623, 0.4241, 0.8366], ["O", 0.9625, 0.0083, 0.7882], ["O", 0.768, 0.4835, 0.9496], ["O", 0.1036, 0.0709, 0.9907], ["Mg", 0.9506, 0.8923, 0.8372], ["Ga", 0.2511, 0.8686, 0.8439], ["O", 0.5315, 0.9662, 0.8974], ["O", 0.9888, 0.5812, 0.4679], ["O", 0.7833, 0.5719, 0.6106], ["Mg", 0.4211, 0.0498, 0.8568], ["Mg", 0.2417, 0.6916, 0.9409], ["O", 0.194, 0.9764, 0.7351], ["O", 0.0661, 0.7314, 0.9573], ["Ga", 0.473, 0.2889, 0.8436], ["O", 0.459, 0.6401, 0.7775], ["O", 0.598, 0.7207, 0.8449], ["Mg", 0.4027, 0.8891, 0.9287], ["O", 0.9542, 0.0292, 0.6857], ["Mg", 0.7855, 0.9266, 0.78], ["Mg", 0.7735, 0.6763, 0.831], ["Mg", 0.1766, 0.6171, 0.8015], ["Mg", 0.9881, 0.2855, 0.5738], ["O", 0.2312, 0.5142, 0.9522], ["O", 0.2698, 0.7367, 0.6664], ["O", 0.8956, 0.8643, 0.9846], ["O", 0.4158, 0.3149, 0.5348], ["O", 0.9846, 0.9701, 0.4652], ["O", 0.5317, 0.6594, 0.6941], ["Mg", 0.3498, 0.206, 0.944], ["O", 0.1464, 0.2927, 0.6856], ["Mg", 0.5573, 0.6984, 0.4923], ["O", 0.2994, 0.8505, 0.5908], ["Mg", 0.7141, 0.1128, 0.5687], ["Ga", 0.9149, 0.8705, 0.6729], ["O", 0.4983, 0.3879, 0.4523], ["Mg", 0.1518, 0.6137, 0.4937], ["O", 0.8191, 0.5121, 0.8423], ["Mg", 0.574, 0.5394, 0.7398], ["O", 0.6134, 0.6396, 0.4355], ["Mg", 0.3048, 0.7836, 0.5297], ["O", 0.1224, 0.1334, 0.4321], ["O", 0.7172, 0.2766, 0.4763], ["O", 0.1486, 0.328, 0.5973], ["Mg", 0.1331, 0.3975, 0.9156], ["Mg", 0.2848, 0.922, 0.6858], ["O", 0.8942, 0.3855, 0.4414], ["Ga", 0.4734, 0.9914, 0.55], ["O", 0.609, 0.8768, 0.7637], ["O", 0.3894, 0.8939, 0.4349], ["Mg", 0.0459, 0.4014, 0.6502], ["O", 0.7467, 0.0011, 0.95], ["O", 0.0711, 0.2063, 0.7596], ["Mg", 0.2482, 0.2356, 0.5258], ["O", 0.1252, 0.2925, 0.8605], ["O", 0.7504, 0.5428, 0.7531], ["O", 0.7386, 0.8129, 0.4655], ["O", 0.5468, 0.0462, 0.601], ["O", 0.1811, 0.6624, 0.553], ["Mg", 0.1668, 0.4889, 0.5706], ["O", 0.0856, 0.5692, 0.6262], ["O", 0.3496, 0.2932, 0.7987], ["Mg", 0.7191, 0.4152, 0.8034], ["Mg", 0.6734, 0.8605, 0.8812], ["Mg", 0.9626, 0.3934, 0.8412], ["O", 0.7408, 0.1969, 0.8926], ["O", 0.8679, 0.7705, 0.7924], ["O", 0.8621, 0.7608, 0.5541], ["O", 0.4087, 0.7524, 0.965], ["O", 0.38, 0.3575, 0.9863], ["O", 0.808, 0.009, 0.6115], ["O", 0.1252, 0.7956, 0.8154], ["O", 0.8964, 0.3033, 0.6289], ["Mg", 0.5887, 0.8265, 0.7073], ["Ga", 0.9953, 0.0586, 0.5125], ["Mg", 0.5031, 0.3918, 0.6676], ["O", 0.5541, 0.1446, 0.8248], ["Mg", 0.8902, 0.6527, 0.7467], ["Mg", 0.426, 0.7869, 0.6331], ["O", 0.2989, 0.2519, 0.4663], ["O", 0.3108, 0.019, 0.9554], ["O", 0.5923, 0.7556, 0.6115], ["O", 0.3966, 0.2124, 0.8859], ["Mg", 0.4986, 0.2394, 0.5792], ["O", 0.9861, 0.7652, 0.7111], ["Mg", 0.8429, 0.6866, 0.497], ["O", 0.8378, 0.2618, 0.8138], ["O", 0.747, 0.8201, 0.6759], ["O", 0.2879, 0.5259, 0.8409], ["Mg", 0.1447, 0.0666, 0.7881]]}, "definitions": "The barrier for holes is the channel's valence edge less the insulator's, and that for electrons is the insulator's conduction edge less the channel's. By our own rule, the glass's valence edge passes over one filled level for every 20 anions, which in oxides usually puts it 0.2 to 0.7 eV under the highest, and with nitrogen can put it further. Its conduction edge passes over up to as many empty levels that are spread over fewer than ten atoms.", "run_times": ["r²SCAN and HSE06 on the channel's crystal in our DFT code (8 atoms): 26 s on 16 vCPUs (Intel Xeon).", "melt, quench and vibrations of the glass with PET-MAD, 6 runs (126 atoms): 2,726 to 3,379 s each on 4 vCPUs (AMD EPYC).", "r²SCAN relaxation of the glass in our DFT code, 6 runs (126 atoms): 96 to 227 s each on 16 vCPUs (AMD EPYC).", "levels of the glass in our DFT code, once with HSE06 and twice with dielectric-dependent PBE0, 6 runs (126 atoms): 321 to 551 s each on 16 vCPUs (AMD EPYC).", "melt and quench of the insulator on the channel with PET-MAD, 10 runs (251 atoms): 647 to 2,565 s each on 16 vCPUs (AMD EPYC, Intel Xeon).", "r²SCAN relaxation of the stack in our DFT code, 10 runs (251 atoms): 92 to 632 s each on 16 vCPUs (AMD EPYC, Intel Xeon)."]}